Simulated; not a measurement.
{"formula": "CaCrO4", "space_group": "Cmcm", "property": "electronic permittivity and Born charges", "method": {"name": "HSE06 perturbation theory, with the ions held, on the structure from r²SCAN", "program": "dft", "known_error": "In our tests of HSE06 on 19 crystals without moments, the electronic permittivity was typically 2% from the measured one, and at worst 35% too low."}, "notes": ["The indices and the reflectance, at normal incidence, hold well below the gap and above the vibrations, and the polarisability is by Clausius and Mossotti's relation. A single permittivity is a mean over directions, and the single index and the reflectance follow from the mean electronic permittivity. The principal indices are listed lowest first, and the birefringence is their spread.", "Tensors have x along a and y in the plane of a and b, and a Born tensor is that of the atom at its site's listed position, with a row for each direction of the field. An element's sites are numbered in the structure's order.", "The structure's stability wasn't tested in HSE06.", "The remaining notes are on the crystal's structure and ground state.", "In a chromate or an alkali metal's vanadate, the gap in r²SCAN can be too wide, as four were by 15 to 23% in our tests."], "structure": {"cell": {"a": 5.674, "b": 8.735, "c": 7.357}, "sites": [["Ca", "4a", 0, 0, 0], ["Cr", "4c", 0, 0.3657, 0.25], ["O", "8f", 0, 0.2611, 0.0689], ["O", "8g", 0.2416, 0.474, 0.25]], "relaxed_in": "r²SCAN", "starting_structure": "a guess, made by putting other elements into another crystal's structure, and relaxing or resizing it with learned potentials"}, "values": {"electronic_permittivity": 3.01, "refractive_index": 1.74, "principal_refractive_indices": [1.712, 1.715, 1.778], "birefringence": 0.065, "reflectance_below_the_gap": 0.072, "electronic_polarisability_Å3_per_formula_unit": 8.73, "electronic_permittivity_tensor": [[3.16, 0, 0], [0, 2.93, 0], [0, 0, 2.94]], "born_charges_e": [{"site": "Ca", "mean": 2.8, "tensor": [[3.03, 0, 0], [0, 2.76, -0.74], [0, 0.59, 2.62]]}, {"site": "Cr", "mean": 3.32, "tensor": [[3.6, 0, 0], [0, 3.16, 0], [0, 0, 3.18]]}, {"site": "O1", "mean": -1.37, "tensor": [[-0.53, 0, 0], [0, -1.65, -0.99], [0, -1.28, -1.92]]}, {"site": "O2", "mean": -1.69, "tensor": [[-2.78, -1.17, 0], [-1.22, -1.31, 0], [0, 0, -0.98]]}]}, "ground_state": {"method": "r²SCAN", "program": "dft", "energy_above_hull_meV_per_atom": 41, "magnetic_order": "none"}, "notes_on_the_results": {"notes": ["The remaining notes are on the crystal's structure and ground state.", "The crystal lies 41 meV per atom above another structure of this formula, a measured one (COD 1010939) in space group I4_1/amd."]}, "run_times": {"this_property": ["HSE06 single point (12 atoms, 16 k-points): 8 s on 16 vCPUs (Intel Xeon).", "HSE06 DFPT permittivity and Born charges with their ground state (12 atoms, 16 k-points, further k-points of its own for the field's response): 39 s on 16 vCPUs (Intel Xeon).", "Together these used 13 vCPU-minutes."]}}